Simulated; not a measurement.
{"formula": "Ga2Al4O8(O2)", "space_group": "Pnnm", "property": "orbital make-up of the electronic states", "method": {"name": "r²SCAN, with Löwdin's projections of the states", "program": "our DFT code", "known_error": "In our tests on 61 crystals, our DFT code and VASP agreed within 0.05 eV on a centre and 1 point on a share nine times in ten, but another choice of orbitals often changes a share by 10 to 60% of itself, and typically moves a centre by 0.1 eV, or by 0.3 for an early metal's d and 0.7 for a metal's p."}, "notes": ["Our DFT code projects the states on free atoms' orbitals, made orthogonal by Löwdin's method, and our own script averages over energy, so counts and shares are approximate.", "A shell's centre is the mean energy of the middle 80% of its filled states, over all its element's atoms, and its marks are the means around their 10% and 90% points. Its count includes its share of the bonds, so a formally empty shell has one too.", "What a shell has below the lowest energy that is counted, as in the 2s bands of N, O and F, is left out, so its count can be short.", "Energies are from the valence-band top, and states are counted down to −12 eV, or −17 for Ga 4s. A shell may have gaps between its marks, so its centre is a mean and needn't be a level. Weight in a distant band can pull a mark far out, and the centre too.", "The shares of the highest filled and the lowest empty state are means over any states that are degenerate with them. Those within 0.3 eV can differ, since a flatter band nearby can outweigh that state.", "The rest of the states lies in shells that aren't named, such as most elements' outer s, or in no orbital, as between the atoms.", "The remaining notes are on the crystal's structure and ground state.", "The gap in r²SCAN is typically 20 to 30% too narrow, by our tests."], "values": {"filled_shells": {"Ga 4s": {"electrons_per_atom": 0.5, "centre_eV": -5.84, "lower_mark_eV": -7.9, "upper_mark_eV": -3.3}, "Ga 4p": {"electrons_per_atom": 0.8, "centre_eV": -3.54, "lower_mark_eV": -6.0, "upper_mark_eV": -1.3}, "Al 3p": {"electrons_per_atom": 0.6, "centre_eV": -3.43, "lower_mark_eV": -5.7, "upper_mark_eV": -1.5}, "O 2p": {"electrons_per_atom": 5.0, "centre_eV": -2.65, "lower_mark_eV": -5.9, "upper_mark_eV": -0.5}}, "shares_within_0.3_eV_of_the_valence_band_top_percent": {"O 2p": 97, "the rest": 2}, "shares_within_0.3_eV_of_the_conduction_band_bottom_percent": {"O 2p": 67, "Ga 4s": 4, "Al 3p": 4, "Ga 4p": 3, "the rest": 22}, "shares_of_the_highest_filled_state_percent": {"O 2p": 98, "the rest": 2}, "shares_of_the_lowest_empty_state_percent": {"O 2p": 48, "Ga 4s": 10, "Al 3p": 7, "Ga 4p": 3, "the rest": 32}}, "structure": {"cell": {"a": 7.838, "b": 8.345, "c": 5.875}, "sites": [["Ga", "4g", 0.1984, 0.2794, 0], ["Al", "4e", 0, 0, 0.2493], ["Al", "4g", 0.2073, 0.7004, 0], ["O", "4g", 0.006, 0.5869, 0], ["O", "4g", 0.1019, 0.8844, 0], ["O", "4g", 0.3821, 0.4057, 0], ["O", "8h", 0.1757, 0.1609, 0.2556]], "relaxed_in": "r²SCAN", "starting_structure": "a calculated one from the Alexandria database"}, "ground_state": {"method": "r²SCAN", "program": "our DFT code", "energy_above_hull_meV_per_atom": 111, "magnetic_order": "none"}, "run_times": {"this_property": ["Our DFT code, r²SCAN single point with density of states (32 atoms, 60 k-points, 490-point k-mesh for the density of states): 35 s on 16 vCPUs (AMD EPYC)."]}}